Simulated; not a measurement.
{"formula": "Y6MoO12", "space_group": "R-3", "property": "lattice thermal conductivity", "of": {"temperature_K": 600}, "method": {"name": "the phonons' Boltzmann equation with three-phonon, four-phonon and isotope scattering, and wave-like tunnelling between branches, on forces from r²SCAN", "program": "The DFT code, phono3py 4.13 and FourPhonon 1.3, with our own scripts for the force constants", "known_error": "In our test of r²SCAN near 300 K on 7 crystals with such strongly damped phonons, it was typically a factor of 1.4 from the measured value, and mostly too low."}, "notes": ["The crystal is taken as perfectly ordered, and any mixing of its elements on one kind of site, as in a solid solution, would usually lower the conductivity, and greatly if their masses differ widely.", "The conductivity is a mean over directions, for the perfect lattice as it is at 0 K, whether or not that survives to this temperature.", "The force constants were fitted to the forces in 74 randomly displaced supercells, with Born charges found by perturbation theory with r²SCAN.", "The strongest bonds set the cubic forces' share, which says little of a loosely held atom.", "The carriers' medians are weighted by the heat that each mode carries, and that of the free path needn't be the product of the other two. These medians follow whichever modes still carry the heat, so more scattering can raise them.", "Branches are counted from the lowest at each wavevector.", "The phonons' mesh has 375 wavevectors, and a listed mode's share of the heat is that of all its equivalent wavevectors together. The modes nearest Γ also stand for the longer waves that the mesh misses, so their shares, and those of the lowest frequencies, depend on the mesh. The four-phonon rates are sampled at random, so the lifetime and share of a mode that is scattered mostly that way can be far off.", "Tunnelling between branches is in the conductivity, and is left out of the shares of the heat and of the medians. Tunnelling isn't calculated again for any figure in grains, with one isotope or without four-phonon scattering.", "The grains' walls are taken to scatter every phonon.", "Wavevectors q are in the reciprocal axes of the conventional cell.", "The remaining notes are on the crystal's structure and ground state.", "The gap in r²SCAN is typically 20 to 30% too narrow, by our tests."], "caution": "Some of these results are doubtful; see the notes after them.", "values": {"conductivity_W_per_m_K": 2.2, "conductivity_by_axis_W_per_m_K": {"a": 2.0, "b": 2.0, "c": 2.5}, "isotopically_pure_conductivity_W_per_m_K": 2.2, "conductivity_in_100_nm_grains_W_per_m_K": 1.9, "lattice_thermal_diffusivity_mm2_per_s": 0.75, "isochoric_heat_capacity_MJ_per_m3_K": 2.88, "heat_carriers": {"median_free_path_nm": 14, "median_speed_km_per_s": 3.4, "median_lifetime_ps": 3.2, "percent_of_heat_capacity_that_carries_half_the_heat": 0.41}, "frequency_below_which_heat_is_carried_cm-1": {"50%": 62, "90%": 216}, "percent_of_heat_by_frequency_cm-1": {"0 to 50": 30, "50 to 100": 45, "100 to 150": 9, "150 to 200": 5, "200 to 250": 2, "250 to 300": 2, "300 to 350": 1, "350 to 400": 1, "400 to 450": 1, "over 450": 4}, "percent_of_heat_by_branch": {"1": 19, "2": 35, "3": 22, "4": 2, "5": 2, "6": 1, "7 to 57": 20}, "modes_that_carry_the_most_heat": [{"branch": 2, "at": "q = (1/5, 0, 0)", "equivalent_wavevectors": 6, "frequency_cm-1": 31, "speed_km_per_s": 3.8, "lifetime_ps": 25, "percent_of_heat": 12.0}, {"branch": 3, "at": "q = (1/5, 0, 0)", "equivalent_wavevectors": 6, "frequency_cm-1": 52, "speed_km_per_s": 6.3, "lifetime_ps": 3.9, "percent_of_heat": 5.4}, {"branch": 3, "at": "q = (0, 1/5, 1/5)", "equivalent_wavevectors": 6, "frequency_cm-1": 73, "speed_km_per_s": 6.5, "lifetime_ps": 3.3, "percent_of_heat": 4.1}, {"branch": 3, "at": "q = (0, 0, 1/5)", "equivalent_wavevectors": 2, "frequency_cm-1": 50, "speed_km_per_s": 6.9, "lifetime_ps": 7.1, "percent_of_heat": 3.9}, {"branch": 3, "at": "q = (1/5, 0, 1/5)", "equivalent_wavevectors": 6, "frequency_cm-1": 70, "speed_km_per_s": 6.1, "lifetime_ps": 3.1, "percent_of_heat": 3.3}, {"branch": 2, "at": "q = (0, 0, 1/5)", "equivalent_wavevectors": 2, "frequency_cm-1": 27, "speed_km_per_s": 3.7, "lifetime_ps": 21, "percent_of_heat": 3.2}, {"branch": 1, "at": "q = (0, 0, 1/5)", "equivalent_wavevectors": 2, "frequency_cm-1": 27, "speed_km_per_s": 3.7, "lifetime_ps": 21, "percent_of_heat": 3.2}, {"branch": 1, "at": "q = (1/5, 0, 1/5)", "equivalent_wavevectors": 6, "frequency_cm-1": 40, "speed_km_per_s": 3.6, "lifetime_ps": 6.8, "percent_of_heat": 2.6}], "heat_capacity_weighted_anharmonic_linewidth_percent_of_frequency": 6.5, "cubic_forces_at_classical_thermal_displacements_percent_of_harmonic": 22, "four_phonon_percent_of_heat_carrying_phonons_scattering": 17, "tunnelling_percent_of_conductivity": 37}, "structure": {"cell": {"a": 9.75, "c": 9.326}, "sites": [["Y", "18f", 0.0424, 0.2551, 0.6439], ["Mo", "3a", 0, 0, 0], ["O", "18f", 0.032, 0.2235, 0.4003], ["O", "18f", 0.0382, 0.1828, 0.888]], "relaxed_in": "r²SCAN", "starting_structure": "a calculated one from the Materials Cloud three-dimensional crystals database, as copied in the data set Massive Atomic Diversity"}, "ground_state": {"method": "r²SCAN", "program": "dft", "energy_above_hull_meV_per_atom": 0, "magnetic_order": "none"}, "notes_on_the_results": {"notes": ["The conductivity would be 14% higher without four-phonon scattering, and unchanged in the relaxation-time approximation.", "Our own correction for the longest sound waves, which phono3py's mesh samples poorly, gives 12% of the conductivity.", "At 600 K its phonons are strongly damped. Heat then also shifts their frequencies, which is left out, and can change the value by a third or more.", "A separate calculation of its harmonic spectrum, by frozen waves, found no imaginary mode at its own wavevectors."]}, "run_times": {"this_property": ["Drawing of randomly displaced supercells: 2 s on 4 vCPUs (AMD EPYC).", "r²SCAN single point, 64 runs: from 11 s (95 atoms, 2 k-points) to 63 s (95 atoms, 2×2×2 k-mesh) on 16 vCPUs, summing to 30 min.", "r²SCAN single point, 14 runs (57 atoms, 4 k-points): 13 to 19 s each on 4 vCPUs (AMD EPYC), summing to 3.8 min.", "r²SCAN DFPT permittivity and Born charges with their ground state (19 atoms, 81 k-points, 200-point k-mesh for the field's response in a reduced basis): 2.3 min on 16 vCPUs (AMD EPYC).", "phono3py and FourPhonon, phonon Boltzmann transport with three-phonon scattering and randomly sampled four-phonon processes, after a fit of force constants to given forces (19 atoms, 375 three-phonon q-points): 3.1 min on 16 vCPUs (AMD EPYC).", "Together these used 9.7 vCPU-hours."]}}